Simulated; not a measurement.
{"formula": "Li4AlRuO6", "space_group": "C2", "property": "Mössbauer parameters", "of": {"nucleus": "99Ru"}, "method": {"name": "r²SCAN", "program": "dft", "known_error": "In our tests its isomer shifts missed 11 measured ones by 0.06 mm/s on average, of a range of 1.9."}, "notes": ["The parameters are for atoms at rest. Velocities are for the γ ray of 89.4 keV. The coupling is eQVzz, for the excited level's tabulated quadrupole moment Q of +231 mb (Stone, IAEA, INDC(NDS)-0833, 2021).", "The hyperfine field rests on the calculated magnetic order, leaves out its orbital and dipolar parts, which can be as large, and isn't given as a value. In our tests on two oxides, with parallel spins, it was 0.9 and 2.9 times the measured one.", "The isomer shift is against Ru metal, from the density at the nucleus by a straight line that is fitted to the measured shifts of 11 sites. Four of those are complex ions, which we calculated in salts of our own choice. We haven't compared this nucleus's calculated couplings with measured ones.", "The gradients are those of the magnetic state, whose order, uneven filling of the orbitals or slight distortion can give a site a gradient or an asymmetry that the structure's symmetry forbids.", "The gradient at Ru depends on how its open d shell is filled, which spin–orbit coupling, left out here, can change. In our tests on four salts of Fe with nearly degenerate d orbitals, the splittings were mostly 1.6 to 3 times too large.", "The remaining notes are on the crystal's structure and ground state.", "A non-collinear magnetic order, of which none was calculated, may be lower.", "r²SCAN can choose the wrong magnetic order, or give one to a crystal that really has none."], "caution": "The crystal's structure or ground state is in some doubt; see the notes after the results.", "values": {"sites": {"Ru": {"isomer_shift_mm_per_s": 0.08, "quadrupole_coupling_mm_per_s": 0.15, "Vzz_1e21_V_per_m2": 1.92, "asymmetry": 0.36, "Vzz_axis": "at 53° to its shortest bond (to O)", "contact_hyperfine_field_T": null}}}, "structure": {"cell": {"a": 4.993, "b": 8.633, "c": 5.037, "beta": 109.57}, "sites": [["Li", "2a", 0, 0, 0], ["Li", "2a", 0, 0.3192, 0], ["Li", "2a", 0, 0.6604, 0], ["Li", "2b", 0, 0.1593, 0.5], ["Al", "2b", 0, 0.8263, 0.5], ["Ru", "2b", 0, 0.4921, 0.5], ["O", "4c", 0.2204, 0.663, 0.7285], ["O", "4c", 0.2411, 0.8358, 0.2749], ["O", "4c", 0.2493, 0.98, 0.7255]], "relaxed_in": "r²SCAN", "starting_structure": "a calculated one from the Open Quantum Materials Database"}, "ground_state": {"method": "r²SCAN", "program": "dft", "energy_above_hull_meV_per_atom": 0, "magnetic_order": "antiferromagnetic"}, "notes_on_the_results": {"notes": ["At Ru the calculation gives a contact hyperfine field of size 49.2 T.", "By Löwdin's projections, Ru's d orbitals hold 5.99 electrons, and dxy + dx²−y² − (dxz + dyz)/2 − dz² is −0.02, with z along the axis of Vzz. These counts move charge from anions to cations, so they compare only between sites with like neighbours, and to about 0.03 electron. A positive imbalance makes Vzz more positive, but uneven p orbitals, which aren't counted, often outweigh it.", "The remaining notes are on the crystal's structure and ground state.", "Without a U, the gap in r²SCAN of a compound with moments on an open d shell can be several times too narrow.", "The ground state leaves out spin–orbit coupling, which is strong on Ru, and can change or remove the moments, and with them the order and any gap."]}, "run_times": {"this_property": ["r²SCAN single point with electric field gradients (24 atoms, 256 k-points, spin-polarised): 31 s on 16 vCPUs (AMD EPYC).", "r²SCAN single point (24 atoms, 256 k-points, spin-polarised): 43 s on 16 vCPUs (Intel Xeon).", "Together these used 20 vCPU-minutes."]}}